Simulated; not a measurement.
{"formula": "PdS", "space_group": "P4_2/m", "property": "barrier to an ion's migration", "of": {"ion": "Pd", "charge": 2, "mechanism": "interstitial", "path": "the easiest"}, "method": {"name": "r²SCAN in a supercell, on paths from nudged elastic bands in the learned potential PET-MAD", "program": "The DFT code, with UPET 0.3.1 and ASE 3.30 for the paths", "known_error": "For insulators' own interstitials we have compared only four barriers with measurements, and plain r²SCAN was 0.2 to 0.4 eV too low for F in three fluorites, and 0.06 for Ag in AgBr."}, "notes": ["The barrier is the least energy, above the lowest form of one isolated interstitial, at which the hops that were found join into an endless path. The energy to make the interstitial, its binding to other defects, and zero-point motion are left out.", "The potential's own figures, the hops' lengths and the size corrections come from structures that the learned potential PET-MAD relaxed and DFT didn't. The potential was trained on r²SCAN, and has no notion of charge.", "Each energy has its own size correction, for the strain between the defect and its periodic copies, which the potential finds in a cell of 256 atoms.", "For such a defect a potential can be much farther from DFT than for a simple ion in a salt.", "An element's sites are numbered in the order in which the structure lists them.", "The search follows a limited number of forms and hops, and can miss a lower path.", "Fixed settings of the search for hops, unless a run says otherwise: BFGS relaxes the defect's forms to 0.015 eV/Å or for 150 steps, whichever comes first. Each hop is first relaxed halfway along, in up to 5 of the roomiest ways past the atoms in between. Only hops that may bear on a barrier, and a few more, get a band, by one of those ways. Another way gets one only if its middle lies below that band's top, so a lower way can be missed. A band starts with 5 to 9 images between its ends, and has springs of 1 eV/Å² and the improved tangent. FIRE moves it to 0.3 eV/Å or for 25 steps, and then, with its top image climbing and looser limits for the others, to 0.04 eV/Å or for 80 steps. A band that passes a resting place is split there. A top image that hasn't settled is then moved on its own, by BFGS. A hop is given up if its ends relax to other places, if over 0.12 eV/Å is left on its top image, or if an atom jumps over 2.2 Å between images. In a larger cell BFGS relaxes each form and saddle to 0.01 eV/Å or for 110 steps, with a saddle kept from moving along its band. Any band still running 120 minutes into the search is stopped, and so is any relaxation at 180 minutes.", "Fixed settings of DFT's correction of a hop: it takes up to 10 quasi-Newton steps, which start from the potential's force constants and move no atom over 0.2 Å. They end once the next is predicted to change the energy by under 0.02 eV, or 0.06 after the last that is allowed, and that change is added. A saddle whose first forces reach 0.15 eV/Å (rms) is also tested by a step off it, if any step is left."], "caution": "The crystal's structure or ground state is in some doubt; see the notes after the results.", "structure": {"cell": {"a": 6.474, "c": 6.636}, "sites": [["Pd", "2c", 0, 0.5, 0], ["Pd", "2e", 0, 0, 0.25], ["Pd", "4j", 0.4681, 0.2573, 0], ["S", "8k", 0.193, 0.3079, 0.2287]], "relaxed_in": "r²SCAN", "starting_structure": "a measured one from the Crystallography Open Database"}, "values": {"barrier_eV": 0.63, "path_crosses_the_crystal": "along c", "hops_calculated_in_DFT": [{"between": "form A and form A", "atoms_move_by_Å": [2.15, 2.15], "saddle_above_the_lowest_form_eV": 0.63}, {"between": "form A and form D", "atoms_move_by_Å": [2.09, 1.36], "saddle_above_the_lowest_form_eV": 0.74}, {"between": "form B and form D", "atoms_move_by_Å": [1.23, 1.0], "saddle_above_the_lowest_form_eV": 0.79}], "neighbours_of_the_ion_that_moves_farthest": {"at_the_limiting_saddle": "1 S at 2.18 Å, 1 more S at 2.56 Å and 5 Pd at 2.62 to 2.97 Å", "nearest_other_atom_there": "S at 2.63 Å", "nearest_S_there_had_they_not_moved": "1.85 Å"}, "size_correction_in_the_barrier_eV": -0.02, "by_the_learned_potential_alone": {"barrier_eV": 0.67, "energies_along_the_limiting_hop_without_size_correction_eV": [0.0, 0.31, 0.61, 0.69, 0.64, 0.31, 0.0], "limiting_hop_bows_by_Å": 0.2}}, "ground_state": {"method": "r²SCAN", "program": "dft", "energy_above_hull_meV_per_atom": 0, "magnetic_order": "none"}, "notes_on_the_results": {"notes": ["The supercell has 64 atoms and repeats every 11.3 Å, with the crystal's lattice held. The interstitial is made by adding Pd²⁺, against a uniform background charge, so no polaron goes with it. The crystal's gap is too narrow to tell whether the interstitial keeps that charge, or passes some of it to the bands.", "As the potential relaxes it, without DFT, the interstitial can rest in several forms. Form A is at (0.10, 0.18, 0.50), with 2 S at 2.24 Å and 5 Pd at 2.52 to 2.88 Å. Form B, which is 0.21 eV higher, is at (0.50, 0.50, 0.25), with 4 S at 2.40 Å and 4 Pd at 2.61 Å. Form C, which is 0.22 eV higher, is a pair of Pd atoms 2.59 Å apart, in place of one on a site of Pd1. Form D, which is 0.57 eV higher, is a pair of Pd atoms 2.59 Å apart, in place of one on a site of Pd3.", "The interstitial and the saddle were both started with a spin, and ended with none.", "On the potential's interstitial and saddle, r²SCAN found forces of 0.14 eV/Å (rms). Relaxing them in r²SCAN moved atoms by up to 0.35 Å. That took 2 steps for the interstitial and 5 steps for the saddle.", "Of 29 candidate hops, the potential has a finished band for 16. With no correction for the cell's size, it has the limiting hop's top at 0.69 eV. The lowest hops that this calculation left to the potential are one from form D to form D, in which the interstitial only turns in place, 2 atoms moving by 1.78 and 1.33 Å, with its top at 0.75 eV; one from form C to form D, in which 3 atoms move together, by 2.02, 1.29 and 1.23 Å, at 0.94 eV; one from form B to form C, in which 2 atoms move together, by 2.59 and 1.29 Å, at 1.00 eV. Those with no finished band include one from form B to form D, in which 2 atoms move, by 2.62 and 1.23 Å, whose roughly relaxed middle lies at 0.79 eV.", "Joining hops into one network in all three directions takes 0.79 eV, by a calculation that rests partly on structures which only the potential relaxed.", "In the supercell the potential has 0.69 eV for the saddle that limits its own easiest path, and on the same structures, with no atom moved, a second potential, PET-OMat, has 0.65 eV.", "The remaining notes are on the crystal's structure and ground state.", "In r²SCAN, a gap as narrow as this crystal's is often half the real one, or less."]}, "run_times": {"this_property": ["The learned potential PET-MAD, relaxations and nudged elastic bands for an interstitial's hops, then single points of the smaller cell in PET-OMat (65 atoms, at least 16 paths, minima and saddles relaxed again with 257 atoms): 36 min on 16 vCPUs (AMD EPYC).", "The learned potential PET-MAD, finite-difference Hessian to precondition DFT's steps, 4 runs (65 atoms): 45 to 57 s each on 4 vCPUs (AMD EPYC), summing to 3.5 min.", "r²SCAN single point, 13 runs (65 atoms, 4 k-points, spin-polarised, charged cell): 27 to 43 s each on 16 vCPUs (AMD EPYC), summing to 7.2 min.", "Together these used 12 vCPU-hours."]}}